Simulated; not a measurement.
{"formula": "Li3TlZn4F12", "space_group": "Im-3", "property": "Bader charges", "method": {"name": "r²SCAN, with Bader's analysis of the density", "program": "our DFT code", "known_error": "In our tests on over 100 crystals, our DFT code's and VASP's mean charges of an element differed by 0.01 e in the median, and by about 0.3 e at most, in perchlorates, where our DFT code's match a calculation with all the electrons."}, "notes": ["A Bader charge is not an oxidation state: in a salt it's usually smaller, and in an alloy it also counts how the atoms share the space.", "Our own script averages the atoms' charges, and gives any maximum of the density on a bond between two like atoms of a non-metal or metalloid to those atoms.", "The values leave out spin–orbit coupling.", "The remaining notes are on the crystal's structure and ground state.", "Without spin–orbit coupling, the gap in r²SCAN of a halide of Tl or Pb is typically about 10% too narrow."], "values": {"mean_charges_e": {"Li": 0.93, "Tl": 0.88, "Zn": 1.51, "F": -0.81}, "mean_basin_volumes_Å3": {"Li": 3.4, "Tl": 20.8, "Zn": 8.5, "F": 13.2}}, "structure": {"cell": {"a": 7.652}, "sites": [["Li", "6b", 0, 0.5, 0.5], ["Tl", "2a", 0, 0, 0], ["Zn", "8c", 0.25, 0.25, 0.25], ["F", "24g", 0, 0.1832, 0.3169]], "relaxed_in": "r²SCAN", "starting_structure": "a calculated one from the Alexandria database"}, "ground_state": {"method": "r²SCAN", "program": "our DFT code", "energy_above_hull_meV_per_atom": 43, "magnetic_order": "none"}, "run_times": {"this_property": ["Our DFT code, r²SCAN single point with Bader charges (20 atoms, 6×6×6 k-mesh): 15 s on 4 vCPUs (Intel Xeon)."]}}